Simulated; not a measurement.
{"formula": "Ba3Zn4Ga2", "space_group": "C2/m", "property": "Bader charges", "method": {"name": "r²SCAN, with Bader's analysis of the density", "program": "our DFT code", "known_error": "In our tests on over 100 crystals, our DFT code's and VASP's mean charges of an element differed by 0.01 e in the median, and by about 0.3 e at most, in perchlorates, where our DFT code's match a calculation with all the electrons."}, "notes": ["A Bader charge is not an oxidation state: in a salt it's usually smaller, and in an alloy it also counts how the atoms share the space.", "Our own script averages the atoms' charges, and gives any maximum of the density on a bond between two like atoms of a non-metal or metalloid to those atoms.", "Electrons between the atoms, as in an electride, count as an atom's unless the density has a maximum there."], "structure": {"cell": {"a": 12.586, "b": 4.448, "c": 9.24, "beta": 94.78}, "sites": [["Ba", "2a", 0, 0, 0], ["Ba", "4i", 0.3356, 0, 0.3367], ["Zn", "4i", 0.0571, 0, 0.3854], ["Zn", "4i", 0.2792, 0, 0.939], ["Ga", "4i", 0.3892, 0, 0.7199]], "relaxed_in": "r²SCAN", "starting_structure": "a calculated one from the Alexandria database"}, "values": {"mean_charges_e": {"Ba": 1.19, "Zn": -0.49, "Ga": -0.81}, "mean_basin_volumes_Å3": {"Ba": 30.5, "Zn": 26.4, "Ga": 30.3}}, "ground_state": {"method": "r²SCAN", "program": "our DFT code", "energy_above_hull_meV_per_atom": 53, "magnetic_order": "none"}, "run_times": {"this_property": ["Our DFT code, r²SCAN single point with Bader charges (9 atoms, 384 k-points): 13 s on 16 vCPUs (AMD EPYC)."]}}